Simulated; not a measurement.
{"formula": "BaSm2O4", "space_group": "Pnma", "property": "refractive index and optical absorption", "method": {"name": "r²SCAN by independent particles, moved to HSE06's gap, without excitons, local fields, phonons or spin–orbit coupling", "program": "our DFT code"}, "notes": ["The 4f electrons of Sm are held in the core, so every transition from or to them is missing, and the real crystal can absorb light below these onsets.", "The remaining notes are on the crystal's structure and ground state.", "Sm is calculated as trivalent, with its 4f electrons held in the core, so their moment and levels are left out. Its PAW file is pslibrary's, regenerated with an added f projector that was set by agreement with VASP.", "Sm's empty 4f level may really lie below the conduction band, and narrow the gap.", "The gap in r²SCAN is usually too narrow, unless a real 4f level lies inside it."], "caution": "The crystal's structure or ground state is in some doubt; see the notes after the results.", "structure": {"cell": {"a": 10.553, "b": 3.554, "c": 12.365}, "sites": [["Ba", "4c", 0.2483, 0.25, 0.1479], ["Sm", "4c", 0.0779, 0.25, 0.3888], ["Sm", "4c", 0.0765, 0.25, 0.8888], ["O", "4c", 0.0709, 0.25, 0.5759], ["O", "4c", 0.2888, 0.25, 0.8333], ["O", "4c", 0.3795, 0.25, 0.5184], ["O", "4c", 0.484, 0.25, 0.2827]], "relaxed_in": "r²SCAN", "starting_structure": "a calculated one from the Materials Project"}, "values": {"refractive_index_at_long_wavelengths": 1.98, "electronic_permittivity": 3.91, "refractive_index_at_589_nm": 2.01, "refractive_index_at_589_nm_by_polarisation": {"along a": 2.0, "along b": 2.03, "along c": 2.01}, "birefringence_at_long_wavelengths": 0.031, "birefringence_at_589_nm": 0.033, "abbe_number": 39, "onset_of_direct_absorption_at_1_per_μm_eV": 5.13, "onset_above_band_gap_eV": 0.5, "onset_of_direct_absorption_at_10_per_μm_eV": 6.06, "direct_absorption_at_589_nm_per_μm": 0, "efficiency_of_an_ideal_solar_cell_0.5_μm_thick_by_direct_absorption_percent": 0.0}, "ground_state": {"method": "r²SCAN", "program": "our DFT code", "energy_above_hull_meV_per_atom": 0, "magnetic_order_without_4f_moments": "none"}, "notes_on_the_results": {"notes": ["Every transition is moved up by 0.96 eV, which makes the least direct gap 4.62 eV, as in HSE06. That is also its band gap.", "The transition across r²SCAN's least direct gap, at Γ, is forbidden or nearly so: its Kane energy 2|p|²/m is under 0.01 eV. The first transition at that point whose mean Kane energy is 1 eV or more lies 1.38 eV higher.", "Direct absorption that is under 1 per μm, but can still matter in a thick piece, begins at the least direct gap of 4.62 eV.", "Some polarisation reaches 1 per μm at 5.08 eV, and at 5.31 eV all of them do, a spread of 0.23 eV. By axis, it is first reached at 5.31 eV along a, 5.09 eV along b and 5.08 eV along c.", "Up to 12 eV, the mean ε₂, smoothed, has a peak of 5.5 at 9.3 eV.", "The onsets share the error of HSE06's gap. In our tests on crystals other than halides to which it gave 4 to 6 eV, HSE06 missed 14 measured band gaps by 0.4 eV on average, nearly always too narrow, and 28 edges of absorption by as much, either way.", "The remaining notes are on the crystal's structure and ground state.", "Learned potentials relaxed some other structures of this formula and put them higher, and DFT didn't calculate them, so one may still be lower."], "on_the_method": {"known_error": "We have no test with 4f electrons held in the core, and in our tests on 54 other crystals with direct gaps over 1.2 eV, it missed the refractive index measured below the gap by 3% on average."}}, "run_times": {"this_property": ["Our DFT code, HSE06 single point with band energies (28 atoms, 12 k-points, bands at 5 k-points): 4.5 min on 16 vCPUs (AMD EPYC).", "Our DFT code, r²SCAN single point with independent-particle optics, 2 runs (28 atoms, 40 k-points): 45 s (1 k-point for the optics, 112 empty bands) and 13 min (154 empty bands) on 4 vCPUs (AMD EPYC).", "Together these used 2.1 vCPU-hours."]}}